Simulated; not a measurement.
{"formula": "HfS2", "space_group": "P6_3/mmc", "property": "point defect", "of": {"defect": "P on S's site"}, "method": {"name": "r²SCAN+rVV10 supercell at one k-point, searched from several starting structures in PBEsol, corrected for its size, and set against HSE06's band edges", "program": "VASP 6.6.1, with our DFT code for the band edges and the permittivity, and pydefect 0.10.1 for the correction", "known_error": "Twenty-four acceptors' levels were 0.26 eV from measured ones on average, and mostly too deep; formation energies were 0.5 eV off for Schottky and Frenkel pairs, nearly all in halides, and a like calculation of neutral oxygen vacancies was 0.8 eV off."}, "notes": ["Charges from +3 to −1 were calculated, in a supercell of 54 atoms whose images lie 10.9 Å apart. There, at one mean-value k-point, away from Γ, VASP relaxed 16 defect structures with PBEsol, and then, with r²SCAN+rVV10, the best at each charge that the defect held. A relaxation stops, often at its first step in the second functional, once it is predicted to gain under 4 meV more in the first or 8 meV in the second, and that gain is counted. One that runs out of steps may have up to 50 meV left. The size correction (after Kumagai and Oba) uses a static permittivity of 4 to 32 by axis.", "The remaining notes are on the crystal's structure and ground state.", "The gap in r²SCAN+rVV10 is typically 20 to 30% too narrow, by our tests."], "caution": "Some of these results are doubtful; see the notes after them.", "structure": {"cell": {"a": 3.63, "c": 12.9}, "sites": [["Hf", "2a", 0, 0, 0], ["S", "4f", "1/3", "2/3", 0.1114]], "relaxed_in": "r²SCAN+rVV10", "starting_structure": "a calculated one from the Alexandria database"}, "values": {"host_band_gap_eV": 1.88, "stable_charges": null, "transition_levels": [{"charges": "+3/+1", "above_valence_band_eV": null, "below_conduction_band_eV": null}, {"charges": "+1/0", "above_valence_band_eV": null, "below_conduction_band_eV": null}, {"charges": "0/-1", "above_valence_band_eV": 0.75, "below_conduction_band_eV": 1.13}], "formation_energy_with_fermi_level_at_valence_band_top_eV": {"+3": -0.15, "+2": 0.71, "+1": null, "0": 2.05, "-1": 2.8}, "formation_energy_with_fermi_level_in_mid_gap_eV": null, "growth_for_these_energies": {"favours_the_defect": "most", "chemical_potentials_from_elements_at_0_K_eV": {"P": -0.51, "S": -1.47}, "in_equilibrium_with": ["solid HfPS from Alexandria"]}, "unpaired_electrons": {"+3": null, "+1": 0, "0": 1, "-1": 0}, "capture_of_a_carrier": {"charge_before": 0, "captures": "electron", "zero_phonon_line_eV": 1.13, "relaxation_energy_eV": 0.53, "mean_phonon_energy_meV": 25, "huang_rhys_factor": 21.1, "classical_barrier_to_nonradiative_capture_eV": 0.17, "emission_peak_if_radiative_eV": 0.6, "emission_width_at_300_K_eV": 0.4}}, "ground_state": {"method": "r²SCAN+rVV10", "program": "our DFT code", "energy_above_hull_meV_per_atom": 26, "magnetic_order": "none"}, "notes_on_the_results": {"notes": ["Aligned by the mean electrostatic potential, HSE06's valence-band top lies 0.31 eV below r²SCAN+rVV10's, and its conduction-band bottom 0.19 eV above r²SCAN+rVV10's, whose gap is 1.37 eV with the supercell's settings. These values leave out spin–orbit coupling, which narrows the ground state's gap by 0.03 eV. Unless it is said below, a deep level stays put while those edges move, so its depth changes by that edge's shift.", "At a charge of −1, it has 3 Hf at 2.51 Å, where S had 3 Hf at 2.54 Å. At a charge of 0, with one unpaired electron and 47% of the atoms' spin on one P, it has 3 Hf at 2.58 Å, where S had 3 Hf at 2.54 Å. At a charge of +3, with two unpaired electrons and 54% of the atoms' spin on one P, it has 1 S at 2.03 Å, where S had 3 Hf at 2.54 Å (of which 3 Hf are now 3.21 to 3.28 Å away), and lies 0.9 Å off the site.", "At a charge of 0 the defect can capture an electron from the conduction-band bottom, which frees 1.13 eV. The atoms then move, by 4.1 amu^½ Å in mass-weighted distance, and give 0.53 eV to phonons, so the emission peaks at 0.60 eV. Of that relaxation, 0.21 eV is the correction for the cell's size, mostly for the ions' polarisation beyond it. The motion and its forces are only those within the cell. By the forces that set off that motion, the phonons' mean energy is 25 meV, and so the Huang–Rhys factor is 21. That makes the band 0.27 eV wide at half its height in the cold, and 0.40 eV at 300 K. The two states' parabolas cross 0.17 eV up, which is the classical barrier to capture without light. Any error in HSE06's gap passes into these energies. Stiff modes rule the phonons' mean energy, so the Huang–Rhys factor is a lower bound. In our tests in GaN, this method's emission peaks were 0.15 to 0.9 eV too low.", "The spin isn't settled, since with no unpaired electrons the charge of +3 lies only about 0.07 eV higher than with two.", "The closed shell at a charge of +1 came out unstable beside a stable open one, from whose structure it wasn't started. So a lower form or spin of it may have been missed, and its energy and levels aren't settled. That charge may be the lowest in mid-gap, so the energy there isn't settled.", "These numbers aren't settled, and are only for information. The charges that came out stable are +3, 0 and −1. With the Fermi level at the valence-band top, the formation energy came out at 1.50 eV at a charge of +1. Counted from the valence-band top, the runs put the level (+3/0) at 0.74 eV. In mid-gap the formation energy came out at 1.86 eV.", "With the Fermi level less than 0.05 eV above the valence-band top its energy is below zero, so it would form until it had pushed the Fermi level back.", "Its structure at a charge of +1 isn't described here, and may differ by bonds that are broken or made. Each charge's spin was chosen at a k-point that splits degenerate levels, and in PBEsol unless another came close there, so a higher one may be the true one. Only the nearest neighbours are listed, so longer bonds may be left out.", "The remaining notes are on the crystal's structure and ground state.", "The crystal lies 26 meV per atom above another structure of this formula, in space group P-3m1."]}, "run_times": {"this_property": ["Our DFT code, r²SCAN single point, 2 runs (6 atoms): 3 s (98 k-points) and 3 s (300 k-points) on 4 vCPUs (AMD EPYC).", "Our DFT code, r²SCAN single point with band energies, 3 runs (6 atoms): from 4 s (98 k-points, bands at 35 k-points) to 8 s (192 k-points, bands at 4 k-points) on 4 vCPUs (AMD EPYC), summing to 17 s.", "Our DFT code, HSE06 single point with band energies (6 atoms, 192 k-points, bands at 1 k-point): 39 s on 16 vCPUs (AMD EPYC).", "Our DFT code, r²SCAN DFPT Γ-point phonons, permittivity and Born charges with their ground state (6 atoms, 192 k-points, 576-point k-mesh for the density and further k-points of its own for the field's response): 39 s on 16 vCPUs (AMD EPYC).", "pydefect, finite-size charge corrections, 27 runs: 2 to 4 s each on 4 vCPUs, summing to 62 s.", "Its runs, timed or not, include those on the perfect crystal, and any on an element, but not those behind its hull of competing phases."]}}